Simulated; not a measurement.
{"formula": "La4Zr3O12", "space_group": "P1", "property": "dielectric response", "method": {"name": "r²SCAN perturbation theory, at 0 K", "program": "dft", "known_error": "In our tests against measurements, in r²SCAN, electronic permittivities under 5, in transition metals' compounds, were typically 10% off (4 crystals), and static ones from 20 to 40 were 16% off (20, mostly measured at room temperature)."}, "notes": ["The indices and the reflectance, at normal incidence, hold well below the gap and above the vibrations, and the polarisability is by Clausius and Mossotti's relation. A single permittivity is a mean over directions, and the single index and the reflectance follow from the mean electronic permittivity. The principal indices are listed lowest first, and the birefringence is their spread.", "Tensors have x along a and y in the plane of a and b, and a Born tensor is that of the atom at its site's listed position, with a row for each direction of the field. An element's sites are numbered in the structure's order.", "The listed frequencies are harmonic, at Γ and transverse, with each degenerate set given once. Stability away from Γ wasn't calculated.", "The static permittivity is for a cell that keeps its shape, so it leaves out any part from a piezoelectric strain.", "The remaining notes are on the crystal's structure and ground state.", "The gap in r²SCAN is typically 20 to 30% too narrow, by our tests."], "values": {"static_permittivity": 25.6, "electronic_permittivity": 4.44, "ionic_permittivity": 21.2, "refractive_index": 2.11, "principal_refractive_indices": [2.081, 2.112, 2.127], "birefringence": 0.045, "reflectance_below_the_gap": 0.127, "electronic_polarisability_Å3_per_formula_unit": 35.6, "static_permittivity_tensor": [[25.3, 0.3, -1.8], [0.3, 26.1, -3.2], [-1.8, -3.2, 25.5]], "electronic_permittivity_tensor": [[4.44, -0.07, -0.02], [-0.07, 4.43, -0.06], [-0.02, -0.06, 4.45]], "born_charges_e": [{"site": "La1", "mean": 4.18, "tensor": [[4.02, -0.21, -0.21], [-0.09, 3.94, 0.2], [-0.24, 0.2, 4.57]]}, {"site": "La2", "mean": 4.1, "tensor": [[3.77, -0.02, 0.01], [0.19, 4.52, -0.19], [-0.11, -0.09, 4.02]]}, {"site": "La3", "mean": 4.13, "tensor": [[4.4, -0.09, -0.05], [-0.1, 3.61, 0.17], [-0.31, 0.1, 4.39]]}, {"site": "La4", "mean": 4.13, "tensor": [[4.06, -0.28, 0.35], [-0.39, 4.4, 0.18], [0.49, 0.25, 3.95]]}, {"site": "Zr1", "mean": 5.21, "tensor": [[4.96, 0.38, 0.26], [0.22, 5.51, -0.19], [0.27, -0.08, 5.16]]}, {"site": "Zr2", "mean": 5.41, "tensor": [[5.7, -0.36, -0.81], [-0.62, 5.22, -0.52], [-0.62, -0.88, 5.32]]}, {"site": "Zr3", "mean": 5.11, "tensor": [[5.36, -0.14, 0.38], [0.02, 4.95, -0.2], [0.53, -0.11, 5.02]]}, {"site": "O1", "mean": -2.64, "tensor": [[-3.59, -0.02, -0.8], [-0.1, -2.15, -0.15], [-0.84, -0.13, -2.17]]}, {"site": "O2", "mean": -2.74, "tensor": [[-2.54, 0.33, -0.09], [0.21, -2.98, 0.09], [-0.18, -0.08, -2.7]]}, {"site": "O3", "mean": -2.64, "tensor": [[-3.46, 0.51, 0.36], [0.54, -2.36, 0.02], [0.31, 0.08, -2.1]]}, {"site": "O4", "mean": -2.81, "tensor": [[-2.85, 0.27, 0.25], [0.12, -3.21, 0.25], [0.24, 0.32, -2.37]]}, {"site": "O5", "mean": -2.72, "tensor": [[-2.35, 0.38, -0.13], [0.44, -3.41, 0.31], [-0.18, 0.33, -2.4]]}, {"site": "O6", "mean": -2.67, "tensor": [[-3.15, 0.12, -0.08], [0.12, -2.16, -0.03], [-0.2, 0.06, -2.71]]}, {"site": "O7", "mean": -2.71, "tensor": [[-2.87, -0.19, -0.17], [-0.05, -2.22, -0.08], [0.07, -0.22, -3.03]]}, {"site": "O8", "mean": -2.68, "tensor": [[-2.15, -0.41, 0.04], [-0.3, -3.49, 0.02], [0.05, 0.09, -2.41]]}, {"site": "O9", "mean": -2.62, "tensor": [[-2.54, 0, 0.07], [0.04, -1.98, -0.56], [0.06, -0.47, -3.33]]}, {"site": "O10", "mean": -2.7, "tensor": [[-2.47, 0, 0.19], [0.03, -2.04, -0.46], [0.25, -0.39, -3.59]]}, {"site": "O11", "mean": -2.66, "tensor": [[-2.12, -0.22, 0.25], [-0.25, -3.03, 0.38], [0.24, 0.26, -2.82]]}, {"site": "O12", "mean": -2.7, "tensor": [[-2.2, -0.07, 0.16], [-0.03, -3.1, 0.76], [0.16, 0.74, -2.8]]}], "infrared_active_frequencies_cm-1": [68, 88, 101, 115, 118, 124, 132, 139, 151, 161, 165, 174, 183, 187, 192, 201, 217, 221, 232, 235, 249, 256, 267, 270, 287, 291, 297, 300, 309, 318, 328, 332, 341, 348, 353, 357, 366, 382, 385, 401, 428, 431, 444, 459, 471, 476, 501, 516, 537, 542, 556, 614, 635, 681], "permittivity_that_each_adds": [2.22, 0.96, 0.08, 0.28, 0.45, 0.23, 0.4, 0.55, 0.37, 0.18, 0.16, 0.59, 0.14, 0.17, 1.99, 1.0, 0.15, 0.41, 1.52, 0.71, 0.38, 0.26, 0.39, 0.33, 0.85, 0.29, 0.25, 0.31, 0.53, 1.19, 0.71, 0.72, 0.75, 0.4, 0.36, 0.27, 0.09, 0.1, 0.06, 0.18, 0.01, 0.01, 0.03, 0.01, 0.01, 0.02, 0.01, 0.01, 0.05, 0.01, 0.02, 0.02, 0.01, 0.01], "other_optical_frequencies_cm-1": [], "highest_polar_longitudinal_frequency_cm-1": 688}, "structure": {"cell": {"a": 6.622, "b": 6.635, "c": 6.638, "alpha": 98.03, "beta": 98.81, "gamma": 100.44}, "sites": [["La", "1a", 0, 0, 0], ["La", "1a", 0.0981, 0.2662, 0.5671], ["La", "1a", 0.4024, 0.788, 0.7201], ["La", "1a", 0.5629, 0.0938, 0.2636], ["Zr", "1a", 0.3245, 0.5352, 0.1561], ["Zr", "1a", 0.7177, 0.4068, 0.8758], ["Zr", "1a", 0.8445, 0.7008, 0.4631], ["O", "1a", 0.023, 0.3791, 0.9584], ["O", "1a", 0.1016, 0.9446, 0.6737], ["O", "1a", 0.1052, 0.5824, 0.4159], ["O", "1a", 0.275, 0.2513, 0.2676], ["O", "1a", 0.2855, 0.81, 0.0546], ["O", "1a", 0.3974, 0.4544, 0.8392], ["O", "1a", 0.5244, 0.7588, 0.4076], ["O", "1a", 0.6384, 0.0971, 0.9184], ["O", "1a", 0.663, 0.4872, 0.1846], ["O", "1a", 0.7522, 0.3183, 0.5696], ["O", "1a", 0.7701, 0.6994, 0.7692], ["O", "1a", 0.8801, 0.9529, 0.3097]], "relaxed_in": "r²SCAN", "starting_structure": "a guess, made by putting other elements into another crystal's structure, and relaxing or resizing it with learned potentials"}, "ground_state": {"method": "r²SCAN", "program": "dft", "energy_above_hull_meV_per_atom": 65, "magnetic_order": "none"}, "notes_on_the_results": {"notes": ["Of the 21.2 that the ions add to the mean permittivity, 2.22 comes from the vibration at 68 cm⁻¹ (kinetic energy 40% O, 32% Zr and 28% La) and 1.99 from that at 192 cm⁻¹ (51% O, 36% La and 13% Zr). The polar vibrations' mean frequency, weighted by what each adds and taken over inverse squares, is 145 cm⁻¹.", "The lowest optical vibration's kinetic energy is 40% O, 32% Zr and 28% La, and the highest one's 99% O.", "The remaining notes are on the crystal's structure and ground state.", "Another structure of this formula, one built by analogy with a form of Y₄Zr₃O₁₂, in space group P-1, lies 24 meV per atom below the crystal."]}, "run_times": {"this_property": ["r²SCAN DFPT Γ-point phonons, permittivity and Born charges with their ground state (19 atoms, 36 k-points, further k-points of its own for the field's response): 81 s on 16 vCPUs (AMD EPYC)."]}}